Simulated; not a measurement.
{"material": "amorphous Si₂₆Ti₁₂Ba₆Te₅₆ oxide", "family": "optical oxide films and glasses", "design": {"base": "Te", "second": "Ba", "second_percent": 6, "third": "Si", "third_percent": 26, "fourth": "Ti", "fourth_percent": 12}, "nominal_atomic_percent": {"Ba": 2.04, "O": 65.99, "Si": 8.84, "Te": 19.05, "Ti": 4.08}, "method": "One cell of this glass, which learned potentials quenched from the melt and DFT then relaxed. One cell's values scatter about the glass's. Springs kept the hot anions from pairing. So fast a quench leaves more disorder than a real glass has, and the composition may really crystallise or unmix. VASP then calculated the cells in r²SCAN+rVV10 at one k-point, without spin. A cell counts as relaxed if no force is over 0.15 eV/Å. A learned potential proposes how the ions follow a strain or a field, and directions in which it slides are pinned. That can leave one cell's modulus a fifth too high. The moduli are Voigt's averages, an upper bound. Neighbours are counted within 1.32 times the cation's usual distance to its three nearest anions, and their means are over the cations. The mean bond length averages each kind of bond's median. The formation energy is from the elements' crystals and molecules, whose runs had their own cutoff and k-meshes, with no correction. The electrons' responses are plain r²SCAN's. The spectrum is of independent electrons on a finer mesh, with the empty bands raised by HSE06's shift. Tauc's line is fitted where α is 30,000 to 200,000 per cm, and no gap is given where it ends well below the cells' lowest transitions. The index is at 633 nm, from ε∞ in a finite field, with that spectrum's dispersion.", "check_against_measurements": {"summary": "Against measurements on dense films and bulk glasses of oxides and oxynitrides, this method's mean error, and its root-mean-square error in a change, were: density 1% low and 5% (45 cases); Young's modulus 18% low and 21% (29 cases); index 1% high and 3% (34 cases); dielectric constant κ 3% low and 37% (76 cases); Tauc gap 13% low and 23% (31 cases, and 1 with no value). Over amorphous materials of all sorts, they were 1% high and 2% for 50 bond lengths, and 1% high and 13% for 53 coordination numbers. No formation energy or thermal conductivity was compared.", "properties": {"density": {"bar": "met", "least_change_taken_as_resolved": "12%"}, "Young's modulus": {"bar": "missed, with an error in a change of 21% (23% among films), against a bar of 11% and 64% for predicting no change", "least_change_taken_as_resolved": "26%"}, "refractive index": {"bar": "missed, with an error in a change of 4.1% among films, against a bar of 3.5% and 19% for predicting no change", "least_change_taken_as_resolved": "7%"}, "dielectric constant κ": {"bar": "missed, with an error in a change of 37% (45% among films), against a bar of 15% and 90% for predicting no change", "least_change_taken_as_resolved": "57%"}, "Tauc gap": {"bar": "missed, with an error in a change of 23%, against a bar of 9% and 39% for predicting no change", "least_change_taken_as_resolved": "26%"}, "mean bond length": {"bar": "missed, with an error in a change of 2.7% among films, against a bar of 2% and 22% for predicting no change", "least_change_taken_as_resolved": "4%"}, "mean coordination number": {"bar": "missed, with an error in a change of 13% (15% among films), against a bar of 10% and 69% for predicting no change", "least_change_taken_as_resolved": "17%"}}}, "atoms_in_the_cell": {"Ba": 2, "O": 66, "Si": 9, "Te": 19, "Ti": 4}, "density_g_per_cm3": 4.395, "youngs_modulus_gpa": 39.016, "mean_coordination": 4.412, "mean_bond_length_angstrom": 1.952, "formation_energy_ev_per_atom": -1.927, "static_dielectric_constant": 12.556, "refractive_index": 1.925, "tauc_gap_ev": 3.928, "bulk_modulus_gpa": 29.468, "shear_modulus_gpa": 15.248, "electronic_dielectric_constant": 3.547, "hse06_gap_between_levels_at_gamma_ev": 4.242, "failures": [], "structure_from_the_learned_potential": {"cubic_cell_side_angstrom": 11.446, "positions_angstrom": {"Ba": [[0.097, 1.244, 3.707], [9.805, 0.602, 0.045]], "O": [[1.028, 4.637, 0.741], [5.583, 6.446, 4.764], [8.198, 8.986, 3.039], [10.534, 8.786, 1.967], [3.405, 2.104, 9.212], [8.527, 7.22, 1.288], [5.95, 10.921, 8.165], [3.588, 8.232, 4.496], [8.977, 5.838, 7.778], [8.366, 10.099, 7.437], [7.182, 7.133, 9.185], [1.017, 8.49, 8.992], [6.428, 5.759, 7.083], [5.414, 2.43, 10.898], [5.513, 1.71, 3.94], [8.177, 3.419, 7.0], [4.58, 0.393, 1.758], [9.998, 2.311, 5.752], [0.711, 3.807, 3.993], [5.815, 3.921, 5.254], [2.238, 9.303, 0.373], [10.614, 10.623, 9.325], [2.201, 0.778, 4.985], [6.147, 6.066, 2.12], [9.537, 5.322, 5.219], [6.265, 2.169, 8.367], [10.448, 2.684, 1.868], [0.613, 0.018, 1.355], [6.993, 1.718, 1.712], [2.764, 0.336, 11.197], [0.766, 2.588, 10.524], [3.44, 3.485, 4.154], [8.051, 2.453, 10.874], [1.117, 9.476, 3.569], [1.939, 6.134, 4.754], [5.334, 8.504, 2.768], [5.018, 3.5, 1.881], [8.593, 9.889, 0.476], [4.323, 2.056, 6.244], [3.891, 6.994, 0.759], [6.554, 10.97, 3.167], [9.88, 3.167, 8.83], [1.482, 4.041, 6.851], [8.466, 4.607, 2.236], [3.265, 3.893, 11.162], [3.281, 10.265, 8.805], [4.554, 6.229, 9.492], [3.871, 5.108, 6.504], [11.273, 6.592, 6.902], [3.99, 10.599, 6.291], [7.365, 0.791, 6.219], [10.183, 10.287, 4.198], [2.424, 2.238, 1.474], [1.017, 10.961, 7.604], [0.789, 5.035, 9.43], [10.7, 8.844, 7.202], [10.923, 7.703, 4.409], [7.222, 4.478, 9.326], [8.35, 0.847, 8.681], [6.101, 9.349, 5.319], [8.693, 0.851, 3.916], [10.26, 4.488, 11.294], [5.236, 8.981, 9.886], [1.812, 7.209, 2.452], [1.547, 8.587, 6.198], [2.109, 6.783, 7.749]], "Si": [[5.366, 5.34, 5.962], [8.936, 8.83, 1.548], [11.005, 9.09, 3.488], [7.434, 5.765, 8.352], [5.822, 0.893, 2.555], [7.42, 11.425, 7.685], [0.335, 4.172, 10.714], [4.722, 2.776, 4.845], [0.801, 7.853, 7.446]], "Te": [[10.043, 4.029, 7.071], [4.741, 9.846, 4.191], [8.139, 2.287, 5.223], [10.654, 4.497, 1.809], [4.547, 6.81, 3.128], [10.297, 10.686, 7.455], [2.93, 0.734, 6.656], [4.983, 3.223, 9.182], [1.34, 10.32, 9.38], [7.881, 6.284, 2.844], [2.454, 5.03, 8.196], [4.762, 9.426, 7.98], [2.056, 7.402, 0.634], [2.422, 11.006, 1.468], [5.701, 7.237, 10.501], [8.108, 10.443, 4.351], [9.672, 7.049, 5.966], [3.171, 3.961, 1.662], [6.676, 3.281, 0.658]], "Ti": [[8.092, 2.701, 9.076], [1.732, 7.917, 4.533], [1.961, 4.37, 5.024], [2.515, 2.14, 10.894]]}}, "structure_relaxed_by_dft": {"cubic_cell_side_angstrom": 11.663, "positions_angstrom": {"Ba": [[11.592, 1.329, 3.809], [10.29, 0.725, 11.435]], "O": [[1.125, 4.663, 0.665], [5.731, 6.615, 5.057], [8.645, 10.495, 2.185], [10.516, 8.667, 2.289], [3.538, 2.022, 9.574], [8.337, 7.993, 1.185], [6.168, 10.912, 8.213], [3.675, 8.332, 4.407], [9.087, 5.646, 8.115], [8.696, 10.315, 7.331], [7.377, 7.024, 9.522], [1.131, 8.72, 9.016], [6.514, 5.734, 7.398], [5.533, 2.508, 11.196], [5.488, 1.907, 4.007], [8.21, 3.359, 7.182], [4.422, 0.402, 1.99], [10.04, 2.271, 5.929], [0.673, 3.858, 3.955], [5.852, 4.049, 5.422], [1.935, 9.442, 0.442], [10.93, 10.978, 9.156], [2.02, 1.064, 5.208], [6.463, 6.267, 2.312], [9.727, 5.361, 5.508], [6.231, 2.123, 8.651], [10.534, 2.822, 1.899], [0.59, 0.028, 1.619], [6.901, 1.626, 1.776], [2.646, 0.273, 11.581], [0.841, 2.541, 10.765], [3.492, 3.702, 4.201], [8.114, 2.25, 11.126], [1.021, 9.483, 3.73], [1.941, 6.174, 4.821], [5.816, 8.639, 3.201], [5.166, 3.731, 1.814], [9.842, 9.921, 11.593], [4.256, 2.249, 6.34], [4.112, 7.723, 1.209], [6.438, 11.29, 3.417], [9.86, 3.017, 9.058], [1.524, 4.112, 6.874], [8.861, 5.265, 1.843], [3.347, 3.898, 11.291], [3.401, 10.558, 8.988], [4.786, 6.129, 10.264], [3.952, 5.315, 6.718], [11.451, 6.69, 7.182], [3.977, 11.099, 6.424], [7.422, 0.746, 6.328], [10.294, 10.318, 4.38], [2.591, 2.39, 1.494], [1.209, 11.078, 7.524], [0.82, 4.899, 9.499], [11.032, 9.014, 7.188], [11.032, 7.699, 4.631], [7.261, 4.34, 9.599], [8.372, 0.73, 8.804], [6.01, 9.636, 5.706], [8.83, 0.81, 4.065], [10.575, 4.465, 11.442], [5.257, 8.888, 9.658], [1.736, 7.279, 2.494], [1.676, 8.526, 6.248], [2.092, 6.815, 7.994]], "Si": [[5.47, 5.455, 6.199], [9.385, 9.306, 1.27], [11.133, 9.094, 3.726], [7.529, 5.652, 8.666], [5.699, 0.958, 2.699], [7.603, 11.488, 7.709], [0.443, 4.157, 10.872], [4.723, 2.959, 4.956], [0.868, 7.942, 7.545]], "Te": [[10.069, 3.998, 7.407], [4.893, 10.038, 4.324], [8.203, 2.273, 5.464], [10.955, 4.594, 1.723], [4.86, 6.965, 3.329], [10.632, 10.852, 7.308], [2.864, 0.952, 6.819], [5.016, 3.26, 9.492], [1.435, 10.547, 9.338], [8.225, 6.792, 2.662], [2.481, 5.037, 8.234], [4.729, 9.704, 7.879], [2.299, 7.574, 0.764], [2.331, 11.061, 1.578], [5.912, 7.483, 10.724], [8.303, 10.678, 4.048], [9.897, 7.096, 6.167], [3.318, 4.12, 1.542], [6.851, 3.199, 0.723]], "Ti": [[8.044, 2.508, 9.315], [1.854, 7.946, 4.542], [1.909, 4.394, 5.004], [2.584, 2.076, 11.203]]}}, "run_times": ["melt and quench on the learned potential PET-MAD-S 1.6 (with VASP's single points, to correct its pressure), 6 runs (97 to 100 atoms): 4,916 to 11,024 s each on 4 vCPUs (AMD EPYC, Intel Xeon).", "r²SCAN+rVV10 relaxation in VASP, 6 runs (97 to 100 atoms): 637 to 5,976 s each on 16 vCPUs (AMD EPYC).", "r²SCAN response to a field in VASP, 4 runs (100 atoms): 1,182 to 2,744 s each on 16 vCPUs (AMD EPYC, Intel Xeon).", "r²SCAN+rVV10 force constants in VASP, 4 runs (100 atoms): 465 to 1,491 s each on 16 vCPUs (AMD EPYC, Intel Xeon).", "r²SCAN+rVV10 elastic constants in VASP, 6 runs (97 to 100 atoms): 882 to 1,397 s each on 16 vCPUs (AMD EPYC, Intel Xeon).", "HSE06 levels in VASP, 4 runs (100 atoms): 188 to 438 s each on 16 vCPUs (AMD EPYC, Intel Xeon).", "r²SCAN optical spectrum in VASP, 4 runs (100 atoms): 722 to 841 s each on 16 vCPUs (AMD EPYC, Intel Xeon)."]}